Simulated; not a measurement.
{"material": "amorphous Zn₇₈Ga₂₂ oxide", "family": "amorphous oxide semiconductors", "design": {"base": "Zn", "second": "Ga", "second_percent": 22, "third": null, "third_percent": 0, "fourth": null, "fourth_percent": 0}, "nominal_atomic_percent": {"Ga": 10.43, "O": 52.61, "Zn": 36.97}, "method": "One cell of this glass, which learned potentials quenched from the melt and DFT then relaxed. One cell's values scatter about the glass's. Springs kept the hot anions from pairing. So fast a quench leaves more disorder than a real glass has, and the composition may really crystallise or unmix. VASP then calculated the cells in r²SCAN+rVV10 at one k-point, without spin. A cell counts as relaxed if no force is over 0.15 eV/Å. A learned potential proposes how the ions follow a strain or a field, and directions in which it slides are pinned. That can leave one cell's modulus a fifth too high. The moduli are Voigt's averages, an upper bound. Neighbours are counted within 1.32 times the cation's usual distance to its three nearest anions, and their means are over the cations. The mean bond length averages each kind of bond's median. The formation energy is from the elements' crystals and molecules, whose runs had their own cutoff and k-meshes, with no correction. The electrons' responses are plain r²SCAN's. ε∞ is from our DFT code, by perturbation theory on a 3×3×3 mesh, with the cells as VASP had relaxed them. The ions' part of κ is VASP's, with Born charges from a finite field at one k-point. The spectrum is VASP's, of independent electrons on a 3×3×3 mesh, with the empty bands raised by HSE06's shift. Tauc's line is fitted where α is 30,000 to 200,000 per cm, and no gap is given where it ends well below the cells' lowest transitions. The index is at 633 nm, from our DFT code's ε∞, with that spectrum's dispersion.", "check_against_measurements": {"summary": "Against measurements on dense films and bulk glasses of oxides and oxynitrides, this method's mean error, and its root-mean-square error in a change, were: density 1% low and 5% (45 cases); Young's modulus 18% low and 21% (29 cases); index 1% high and 3% (34 cases); dielectric constant κ 3% low and 37% (76 cases); Tauc gap 13% low and 23% (31 cases, and 1 with no value). Over amorphous materials of all sorts, they were 1% high and 2% for 50 bond lengths, and 1% high and 13% for 53 coordination numbers. No formation energy or thermal conductivity was compared. Those cases had ε∞ from VASP's finite field at one k-point, so the index and κ with our DFT code's ε∞ haven't been compared with measurements.", "properties": {"density": {"bar": "met", "least_change_taken_as_resolved": "12%"}, "Young's modulus": {"bar": "missed, with an error in a change of 21% (23% among films), against a bar of 11% and 64% for predicting no change", "least_change_taken_as_resolved": "26%"}, "refractive index": {"bar": "missed, with an error in a change of 4.1% among films, against a bar of 3.5% and 19% for predicting no change", "least_change_taken_as_resolved": "7%"}, "dielectric constant κ": {"bar": "missed, with an error in a change of 37% (45% among films), against a bar of 15% and 90% for predicting no change", "least_change_taken_as_resolved": "57%"}, "mean bond length": {"bar": "missed, with an error in a change of 2.7% among films, against a bar of 2% and 22% for predicting no change", "least_change_taken_as_resolved": "4%"}, "mean coordination number": {"bar": "missed, with an error in a change of 13% (15% among films), against a bar of 10% and 69% for predicting no change", "least_change_taken_as_resolved": "17%"}}}, "atoms_in_the_cell": {"Ga": 10, "O": 51, "Zn": 36}, "density_g_per_cm3": 5.188, "youngs_modulus_gpa": 83.911, "mean_coordination": 4.087, "mean_bond_length_angstrom": 1.954, "formation_energy_ev_per_atom": -1.65, "static_dielectric_constant": 11.535, "refractive_index": 2.019, "bulk_modulus_gpa": 87.013, "shear_modulus_gpa": 31.327, "electronic_dielectric_constant": 3.866, "hse06_gap_between_levels_at_gamma_ev": 2.534, "failures": [], "structure_from_the_learned_potential": {"cubic_cell_side_angstrom": 10.803, "positions_angstrom": {"Ga": [[6.407, 10.326, 1.937], [3.712, 0.588, 1.343], [6.347, 4.662, 4.144], [8.102, 0.797, 10.515], [2.162, 6.224, 0.775], [9.704, 1.588, 2.531], [2.523, 1.413, 9.297], [1.178, 10.138, 2.763], [5.416, 5.624, 1.062], [4.671, 8.414, 7.162]], "O": [[10.23, 10.649, 2.819], [2.813, 7.861, 7.133], [10.11, 7.925, 4.534], [9.145, 2.136, 4.239], [7.378, 10.466, 3.488], [0.561, 6.307, 1.739], [3.719, 6.07, 1.762], [4.716, 4.768, 4.992], [4.605, 8.929, 5.366], [0.257, 2.873, 2.237], [2.71, 7.478, 10.348], [6.215, 2.902, 3.524], [2.86, 3.597, 3.182], [8.21, 6.488, 9.902], [6.576, 1.424, 9.724], [5.174, 9.975, 7.942], [10.786, 8.331, 9.533], [7.555, 7.705, 4.104], [2.552, 0.569, 2.758], [4.006, 10.055, 0.075], [1.326, 8.989, 1.397], [1.749, 10.572, 9.063], [10.222, 10.635, 6.789], [3.879, 1.582, 5.622], [8.867, 6.34, 7.225], [7.156, 9.972, 0.209], [0.717, 5.883, 7.961], [8.802, 4.833, 2.086], [8.279, 1.698, 1.342], [1.218, 2.09, 5.483], [6.221, 5.778, 2.7], [5.762, 7.084, 0.028], [9.745, 4.091, 10.16], [2.227, 6.593, 4.587], [5.228, 8.973, 2.323], [6.756, 1.7, 6.25], [10.766, 4.865, 4.745], [1.557, 9.733, 4.582], [5.632, 6.886, 7.344], [9.501, 3.126, 7.158], [6.158, 4.083, 0.285], [1.832, 4.561, 0.065], [7.817, 4.801, 5.197], [8.821, 8.069, 1.59], [2.877, 1.818, 0.262], [4.077, 1.946, 8.4], [3.034, 4.566, 7.344], [5.407, 1.062, 1.755], [9.657, 0.823, 9.629], [6.35, 4.295, 7.999], [1.317, 2.601, 8.522]], "Zn": [[1.682, 7.657, 8.665], [9.135, 4.088, 3.887], [8.449, 6.92, 5.521], [3.462, 5.456, 3.608], [10.159, 4.896, 6.671], [2.121, 9.448, 10.519], [2.13, 3.115, 1.418], [10.651, 10.284, 8.648], [8.044, 6.547, 2.551], [5.507, 10.599, 9.701], [6.537, 2.646, 1.602], [2.828, 8.375, 5.059], [4.36, 2.76, 4.205], [2.431, 0.661, 4.827], [4.393, 8.217, 0.737], [10.66, 9.368, 5.574], [2.654, 2.696, 6.837], [7.485, 8.001, 0.113], [2.141, 6.021, 6.456], [7.574, 3.328, 6.798], [5.876, 8.537, 4.075], [10.538, 4.494, 1.085], [8.069, 4.692, 0.012], [5.605, 2.985, 9.217], [1.094, 3.372, 4.064], [10.143, 2.614, 8.988], [7.277, 1.335, 4.482], [5.19, 0.87, 6.963], [10.553, 8.013, 0.771], [9.859, 6.708, 8.881], [0.429, 6.541, 3.73], [10.176, 1.632, 6.037], [8.88, 9.154, 3.313], [7.112, 6.151, 8.314], [1.735, 4.469, 8.947], [4.862, 5.122, 6.951]]}}, "structure_relaxed_by_dft": {"cubic_cell_side_angstrom": 10.737, "positions_angstrom": {"Ga": [[6.369, 10.275, 1.922], [3.681, 0.569, 1.347], [6.314, 4.663, 4.124], [8.079, 0.803, 10.452], [2.115, 6.21, 0.752], [9.655, 1.572, 2.516], [2.512, 1.365, 9.215], [1.167, 10.051, 2.76], [5.353, 5.606, 1.013], [4.643, 8.389, 7.113]], "O": [[10.147, 10.555, 2.784], [2.799, 7.811, 7.058], [10.028, 7.85, 4.52], [9.105, 2.104, 4.229], [7.292, 10.372, 3.518], [0.511, 6.268, 1.712], [3.678, 6.108, 1.736], [4.681, 4.746, 4.967], [4.556, 8.993, 5.336], [0.262, 2.859, 2.217], [2.685, 7.428, 10.233], [6.207, 2.89, 3.525], [2.874, 3.582, 3.137], [8.164, 6.445, 9.893], [6.581, 1.448, 9.639], [5.208, 9.909, 7.915], [10.696, 8.272, 9.476], [7.475, 7.632, 4.098], [2.532, 0.563, 2.771], [3.971, 9.994, 0.058], [1.339, 8.897, 1.391], [1.76, 10.451, 8.92], [10.078, 10.555, 6.761], [3.894, 1.559, 5.591], [8.815, 6.302, 7.219], [7.12, 9.924, 0.2], [0.726, 5.836, 7.904], [8.713, 4.771, 2.071], [8.218, 1.696, 1.355], [1.224, 2.048, 5.449], [6.159, 5.743, 2.654], [5.698, 7.053, 10.694], [9.681, 4.104, 10.068], [2.214, 6.555, 4.526], [5.167, 8.933, 2.311], [6.767, 1.679, 6.248], [10.721, 4.825, 4.718], [1.521, 9.658, 4.58], [5.637, 6.872, 7.24], [9.455, 3.107, 7.127], [6.074, 4.043, 0.261], [1.825, 4.532, 0.055], [7.786, 4.787, 5.182], [8.741, 8.039, 1.596], [2.811, 1.767, 0.254], [4.077, 1.922, 8.361], [3.034, 4.531, 7.289], [5.371, 1.082, 1.743], [9.682, 0.813, 9.648], [6.322, 4.296, 7.978], [1.318, 2.568, 8.446]], "Zn": [[1.648, 7.62, 8.564], [9.087, 4.05, 3.875], [8.364, 6.866, 5.523], [3.474, 5.444, 3.564], [10.103, 4.868, 6.634], [2.09, 9.381, 10.43], [2.118, 3.093, 1.394], [10.564, 10.189, 8.597], [7.986, 6.507, 2.533], [5.478, 10.576, 9.653], [6.496, 2.664, 1.608], [2.827, 8.316, 5.002], [4.346, 2.737, 4.171], [2.453, 0.617, 4.819], [4.33, 8.159, 0.74], [10.572, 9.289, 5.565], [2.652, 2.665, 6.779], [7.421, 7.974, 0.101], [2.129, 5.967, 6.381], [7.539, 3.33, 6.782], [5.864, 8.587, 4.083], [10.458, 4.47, 1.073], [7.99, 4.64, 0.017], [5.55, 2.992, 9.184], [1.119, 3.344, 4.041], [10.109, 2.597, 8.942], [7.238, 1.331, 4.469], [5.196, 0.86, 6.933], [10.454, 7.985, 0.758], [9.817, 6.575, 8.881], [0.415, 6.498, 3.692], [10.114, 1.617, 6.01], [8.815, 9.084, 3.328], [7.064, 6.15, 8.297], [1.777, 4.428, 8.881], [4.852, 5.106, 6.915]]}}, "run_times": ["melt and quench on the learned potential PET-MAD-S 1.6, 6 runs (95 to 99 atoms): 1,985 to 2,917 s each on 16 vCPUs (AMD EPYC, Intel Xeon).", "r²SCAN response to a field in our DFT code, 4 runs (97 to 99 atoms): 24 to 30 s each on one H100."]}